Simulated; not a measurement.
{"formula": "Pd2Pt8Cu", "space_group": "C2/m", "property": "relaxed structure and formation energy", "method": {"name": "r²SCAN", "program": "dft", "known_error": "On alloys and other crystals with few anions or none in our tests, it missed measured formation enthalpies by 0.05 eV per atom and volumes by 1.5% on average. Its competing phases and elements may have used any of our builds. Put on one zero, their energies agreed within 0.13 meV per atom in nine of ten, but about one magnetic run in fifty ended in another state."}, "notes": ["A learned potential took the relaxation's first steps, and DFT finished it. No distortion of lower symmetry was looked for, except any that an order of spins or orbitals brings, so the crystal may be unstable against one.", "The values with spin–orbit coupling rest on a further run, with no atom moved. All the others leave it out.", "The hull is built from a list of measured and predicted phases of these elements, in the same method. Most of those were relaxed by a learned potential and then loosely by DFT, which in a few left the potential's cell as it was.", "In our tests the cohesive energies of 22 transition metals missed by 0.4 eV per atom on average, and a compound carries its elements' errors in proportion.", "The states at the Fermi level are averaged over about 0.1 eV.", "A label such as Pt1 counts that element's sites, in the structure's order.", "The formation energy is relative to fcc Pd (ferromagnetic in r²SCAN, unlike the real metal; the moments lower that metal by about 10 meV per Pd atom), fcc Pt and fcc Cu.", "Our list of phases has no other structure of this formula, so none was compared."], "values": {"formation_energy_eV_per_atom": 0.009, "energy_above_hull_meV_per_atom": 83, "cohesive_energy_eV_per_atom": 5.22, "band_gap_eV": 0.0, "states_at_fermi_level_per_eV_per_atom": 1.23, "unenhanced_sommerfeld_coefficient_mJ_per_K2_per_mol_of_atoms": 2.91, "density_g_per_cm3": 17.68, "volume_Å3_per_atom": 15.69, "magnetic_order": "none", "formation_energy_with_spin_orbit_eV_per_atom": 0.015, "band_gap_with_spin_orbit_eV": 0.0, "states_at_fermi_level_with_spin_orbit_per_eV_per_atom": 1.21, "dimensions_of_bonding": 3, "is_polar": false, "nearest_neighbours_Å": {"Pd–Cu": 2.66, "Pt–Pt": 2.67}, "neighbours": {"Pd": "1 Cu at 2.66 Å and 11 Pt at 2.70 to 2.88 Å [cuboctahedron]", "Pt1": "6 Pt at 2.67 to 2.78 Å, 2 Pd at 2.70 Å and 2 Cu at 2.73 Å", "Pt2": "8 Pt at 2.67 to 2.83 Å and 3 Pd (2 at 2.75 and 1 at 2.88 Å)", "Pt3": "7 Pt at 2.68 to 2.83 Å, 1 Cu at 2.70 Å and 3 Pd (1 at 2.72, 1 at 2.74 and 1 at 2.80 Å)", "Cu": "2 Pd at 2.66 Å and 8 Pt (4 at 2.70 and 4 at 2.73 Å)"}, "shortest_distances_of_other_pairs_Å": {"Pd–Pd": 3.95}, "lowest_mixture_of_other_formulas": [{"formula": "Pt7Cu", "space_group": "Fm-3m", "share_of_atoms": 0.409, "formation_energy_eV_per_atom": -0.082, "structure_is_from": "the Materials Project"}, {"formula": "Pd2Pt5Cu", "space_group": "I4/mmm", "share_of_atoms": 0.318, "formation_energy_eV_per_atom": -0.095, "structure_is_from": "Alexandria"}, {"formula": "Pd3Pt5", "space_group": "R-3m", "share_of_atoms": 0.273, "formation_energy_eV_per_atom": -0.036, "structure_is_from": "Alexandria"}], "energy_above_that_mixture_meV_per_atom": 83}, "structure": {"cell": {"a": 13.347, "b": 5.495, "c": 4.706, "beta": 90.11}, "sites": [["Pd", "4i", 0.1622, 0, 0.8292], ["Pt", "4g", 0, 0.2529, 0], ["Pt", "4i", 0.3397, 0, 0.1763], ["Pt", "8j", 0.1632, 0.2523, 0.3319], ["Cu", "2c", 0, 0, 0.5]], "relaxed_in": "r²SCAN", "before_relaxation": {"source": "a calculated one from the Alexandria database", "space_group": "C2/m", "cell": {"a": 13.472, "b": 5.538, "c": 4.769, "beta": 90.33}, "sites": [["Pd", "4i", 0.1626, 0, 0.8298], ["Pt", "4g", 0, 0.2529, 0], ["Pt", "4i", 0.3396, 0, 0.1763], ["Pt", "8j", 0.1636, 0.2523, 0.332], ["Cu", "2c", 0, 0, 0.5]]}}, "notes_on_the_results": {"notes": ["No lower state came from starting with parallel or opposed spins."]}, "run_times": {"relaxation_and_ground_state": ["The learned potential PET-MAD, first guess at the structure, which DFT may not use (11 atoms): 7 s on 4 vCPUs (AMD EPYC).", "r²SCAN single point, 2 runs (11 atoms): 31 s (60 k-points, spin-polarised) and 37 s (192 k-points, light settings) on 4 vCPUs (Intel Xeon).", "r²SCAN single point, 16 runs (11 atoms): from 9 s to 60 s (both of those: 192 k-points, spin-polarised, light settings) on 16 vCPUs (Intel Xeon), summing to 6.0 min.", "r²SCAN relaxation, 2 runs (11 atoms, 5 steps): 14 s (216 k-points) and 60 s (540 k-points) on 16 vCPUs (Intel Xeon).", "r²SCAN single point with band energies (11 atoms, 240 k-points, bands at 320 k-points): 36 s on 16 vCPUs (Intel Xeon).", "r²SCAN single point with density of states (11 atoms, 120 k-points, 960-point k-mesh for the density of states): 20 s on 16 vCPUs (Intel Xeon).", "r²SCAN+SOC single point with density of states (11 atoms, 120 k-points, 960-point k-mesh for the density of states): 52 s on 16 vCPUs (Intel Xeon).", "Together these used 2.5 vCPU-hours."]}}